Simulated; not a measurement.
{"formula": "As2O3", "space_group": "P2_1/c", "property": "phonon spectrum", "method": {"name": "harmonic phonons by finite displacements in r²SCAN+rVV10", "program": "The DFT code for the forces and phonopy 4.13 for the interpolation, with our own scripts for the force constants and sums", "known_error": "In our tests of r²SCAN on insulators without moments, the highest optical frequency at Γ, without any longitudinal shift, was typically 1.3% from the measured one (91 crystals) and the entropy at 298 K 1.2% (62), with nine in ten within about 6 and 4%, but one soft polar mode was 30% too low."}, "notes": ["The force constants are from frozen waves at 8 distinct wavevectors, on a superlattice that is at least 9 Å across.", "The LO–TO splitting is from Born charges and ε∞ found by perturbation theory with r²SCAN.", "The optical frequencies at Γ are without the shift of the longitudinal modes.", "The sums over the modes are given whether or not the crystal survives to each temperature, and leave out anharmonicity and thermal expansion.", "An instability between the calculated wavevectors could be missed, as could a weak one to a uniform strain.", "The Debye temperature is that of a Debye spectrum with the same mean frequency, and can lie far from the usual one, which rests on the sound waves.", "The dispersion's lines are in the reciprocal axes of the conventional cell, and run from Γ up to the wave that doubles the primitive cell. A point with * is interpolated, which is least sure for the lowest branches, and can make a real mode imaginary. At ζ = 0 the longitudinal modes have their shift for that direction. On a superlattice under 10 Å across, a low mode with * can be off by half or more, as one was in our test of HfVGe. Here the interpolation may well make the lowest modes too soft.", "Wavevectors q are in the reciprocal axes of the conventional cell.", "The remaining notes are on the crystal's structure and ground state.", "The gap in r²SCAN+rVV10 is typically 20 to 30% too narrow, by our tests."], "caution": "Some of these results are doubtful; see the notes after them.", "values": {"has_imaginary_modes": false, "highest_frequency_cm-1": 857, "optical_frequencies_at_gamma_cm-1": [33, 39, 54, 58, 73, 80, 87, 90, 93, 118, 128, 161, 172, 177, 184, 192, 198, 209, 216, 233, 242, 244, 246, 256, 256, 280, 284, 314, 324, 344, 347, 353, 353, 450, 462, 464, 465, 467, 469, 491, 498, 537, 539, 562, 566, 616, 616, 620, 620, 626, 632, 755, 762, 766, 810, 816, 854], "highest_longitudinal_frequency_at_gamma_cm-1": 857, "frequencies_at_zone_boundary_cm-1": {"q = (0, 1/2, 0)": [22, 22, 23, 23, 37, 37, 69, 69, 83, 83, 92, 92, 123, 123, 167, 167, 184, 184, 196, 196, 213, 213, 239, 239, 244, 244, 256, 256, 282, 282, 324, 324, 346, 346, 353, 353, 463, 463, 464, 464, 468, 468, 498, 498, 538, 538, 565, 565, 616, 616, 620, 620, 629, 629, 763, 763, 813, 813, 855, 855], "q = (1/2, 0, 0)": [31, 53, 57, 70, 71, 74, 83, 92, 100, 103, 104, 105, 125, 127, 127, 137, 184, 198, 212, 215, 220, 227, 228, 231, 246, 247, 248, 248, 289, 295, 313, 320, 343, 345, 349, 351, 456, 458, 464, 465, 493, 497, 502, 502, 518, 525, 532, 536, 613, 614, 618, 621, 729, 745, 762, 765, 795, 808, 814, 814], "q = (1/2, 1/2, 0)": [35, 35, 68, 68, 73, 73, 88, 88, 99, 99, 107, 107, 126, 126, 131, 131, 192, 192, 213, 213, 222, 222, 232, 232, 245, 245, 249, 249, 292, 292, 316, 316, 346, 346, 348, 348, 456, 456, 465, 465, 495, 495, 502, 502, 520, 520, 534, 534, 613, 613, 619, 619, 736, 736, 764, 764, 802, 802, 814, 814], "q = (0, 0, 1/2)": [39, 39, 47, 47, 57, 57, 61, 61, 94, 94, 96, 96, 136, 136, 155, 155, 193, 193, 208, 208, 223, 223, 223, 223, 230, 230, 242, 242, 310, 310, 314, 314, 339, 339, 348, 348, 448, 448, 458, 458, 477, 477, 483, 483, 570, 570, 587, 587, 619, 619, 620, 620, 688, 688, 713, 713, 807, 807, 837, 837], "q = (0, 1/2, 1/2)": [41, 41, 50, 50, 50, 50, 63, 63, 93, 93, 97, 97, 139, 139, 150, 150, 197, 197, 207, 207, 222, 222, 225, 225, 229, 229, 242, 242, 310, 310, 313, 313, 340, 340, 347, 347, 448, 448, 457, 457, 480, 480, 480, 480, 571, 571, 586, 586, 619, 619, 620, 620, 689, 689, 710, 710, 811, 811, 836, 836], "q = (1/2, 0, 1/2)": [60, 60, 68, 68, 74, 74, 77, 77, 90, 90, 97, 97, 154, 154, 156, 156, 188, 188, 212, 212, 218, 218, 226, 226, 230, 230, 235, 235, 308, 308, 318, 318, 347, 347, 353, 353, 466, 466, 472, 472, 496, 496, 498, 498, 514, 514, 517, 517, 614, 614, 616, 616, 746, 746, 775, 775, 799, 799, 824, 824], "q = (1/2, 1/2, 1/2)": [61, 61, 66, 66, 75, 75, 78, 78, 90, 90, 96, 96, 152, 152, 157, 157, 189, 189, 212, 212, 220, 220, 225, 225, 230, 230, 234, 234, 312, 312, 315, 315, 350, 350, 351, 351, 467, 467, 471, 471, 496, 496, 498, 498, 514, 514, 517, 517, 614, 614, 616, 616, 750, 750, 764, 764, 810, 810, 818, 818]}, "dispersion_cm-1": {"(ζ, 0, 0)": {"ζ = 0": [0, 0, 0, 33, 39, 54, 58, 73, 80, 87, 90, 94, 118, 128, 161, 172, 177, 184, 192, 198, 209, 216, 233, 244, 246, 249, 256, 263, 280, 284, 314, 324, 344, 347, 353, 353, 450, 462, 464, 467, 469, 479, 491, 498, 539, 547, 562, 566, 616, 620, 620, 625, 626, 755, 762, 762, 766, 810, 829, 854], "ζ = 1/4*": [30, 32, 45, 62, 68, 73, 77, 81, 88, 92, 95, 100, 124, 131, 139, 162, 185, 196, 199, 202, 209, 213, 227, 236, 238, 245, 247, 251, 303, 306, 307, 315, 342, 345, 348, 353, 456, 461, 464, 470, 479, 487, 487, 492, 533, 540, 547, 556, 612, 614, 619, 622, 711, 737, 745, 764, 794, 804, 820, 838], "ζ = 1/2": [31, 53, 57, 70, 71, 74, 83, 92, 100, 103, 104, 105, 125, 127, 127, 137, 184, 198, 212, 215, 220, 227, 228, 231, 246, 247, 248, 248, 289, 295, 313, 320, 343, 345, 349, 351, 456, 458, 464, 465, 493, 497, 502, 502, 518, 525, 532, 536, 613, 614, 618, 621, 729, 745, 762, 765, 795, 808, 814, 814]}, "(0, ζ, 0)": {"ζ = 0": [0, 0, 0, 33, 39, 54, 60, 73, 80, 87, 90, 93, 118, 129, 161, 172, 182, 184, 192, 203, 209, 216, 233, 242, 244, 246, 256, 256, 280, 284, 324, 325, 344, 348, 353, 353, 462, 464, 464, 465, 467, 469, 498, 499, 537, 539, 562, 569, 616, 616, 620, 620, 626, 632, 762, 763, 810, 816, 854, 857], "ζ = 1/4*": [12, 12, 19, 30, 34, 49, 64, 72, 81, 86, 90, 92, 119, 127, 163, 171, 183, 184, 192, 204, 207, 216, 235, 242, 243, 246, 256, 256, 281, 284, 324, 325, 344, 347, 353, 353, 462, 464, 464, 465, 468, 469, 498, 499, 538, 539, 563, 568, 616, 616, 620, 620, 627, 631, 762, 763, 811, 815, 855, 856], "ζ = 1/2": [22, 22, 23, 23, 37, 37, 69, 69, 83, 83, 92, 92, 123, 123, 167, 167, 184, 184, 196, 196, 213, 213, 239, 239, 244, 244, 256, 256, 282, 282, 324, 324, 346, 346, 353, 353, 463, 463, 464, 464, 468, 468, 498, 498, 538, 538, 565, 565, 616, 616, 620, 620, 629, 629, 763, 763, 813, 813, 855, 855]}, "(0, 0, ζ)": {"ζ = 0": [0, 0, 0, 33, 39, 54, 58, 73, 80, 87, 90, 97, 118, 128, 161, 172, 177, 184, 192, 198, 209, 216, 233, 242, 244, 246, 256, 256, 280, 285, 314, 324, 344, 347, 353, 353, 450, 462, 464, 466, 469, 471, 491, 498, 539, 562, 566, 591, 616, 617, 620, 620, 626, 697, 755, 762, 766, 810, 836, 854], "ζ = 1/4*": [23, 27, 37, 43, 50, 57, 60, 70, 84, 87, 92, 94, 127, 137, 151, 171, 186, 191, 193, 203, 208, 215, 232, 234, 239, 243, 248, 249, 291, 295, 316, 324, 340, 345, 345, 352, 450, 456, 460, 462, 470, 478, 485, 491, 561, 566, 577, 590, 617, 618, 620, 620, 648, 701, 724, 741, 791, 810, 835, 846], "ζ = 1/2": [39, 39, 47, 47, 57, 57, 61, 61, 94, 94, 96, 96, 136, 136, 155, 155, 193, 193, 208, 208, 223, 223, 223, 223, 230, 230, 242, 242, 310, 310, 314, 314, 339, 339, 348, 348, 448, 448, 458, 458, 477, 477, 483, 483, 570, 570, 587, 587, 619, 619, 620, 620, 688, 688, 713, 713, 807, 807, 837, 837]}}, "density_of_states": {"bin_width_cm-1": 50, "percent_of_modes": [4, 15, 5, 6, 15, 3, 10, 2, 0, 13, 4, 3, 7, 1, 3, 3, 6, 0]}, "mean_frequency_cm-1": 355, "mean_frequency_by_element_cm-1": {"As": 233, "O": 437}, "debye_temperature_of_the_mean_frequency_K": 682, "widest_gap_cm-1": 93, "branch_groups": [{"branches": 12, "range_cm-1": [0, 107], "kinetic_energy_percent": {"As": 70, "O": 30}}, {"branches": 16, "range_cm-1": [116, 267], "kinetic_energy_percent": {"As": 53, "O": 47}}, {"branches": 4, "range_cm-1": [280, 327], "kinetic_energy_percent": {"O": 51, "As": 49}}, {"branches": 4, "range_cm-1": [338, 355], "kinetic_energy_percent": {"O": 73, "As": 27}}, {"branches": 8, "range_cm-1": [448, 503], "kinetic_energy_percent": {"O": 72, "As": 28}}, {"branches": 4, "range_cm-1": [513, 591], "kinetic_energy_percent": {"O": 80, "As": 20}}, {"branches": 12, "range_cm-1": [611, 857], "kinetic_energy_percent": {"O": 91}}], "zero_point_energy_meV_per_atom": 66.1, "vibrational_free_energy_meV_per_atom": {"50 K": 66, "100 K": 63, "200 K": 51, "298 K": 31, "600 K": -65, "1000 K": -247}, "vibrational_entropy_J_per_K_mol_atoms": {"50 K": 2.9, "100 K": 7.4, "200 K": 15.7, "298 K": 22.6, "600 K": 37.4, "1000 K": 49.5}, "isochoric_heat_capacity_J_per_K_mol_atoms": {"50 K": 4.5, "100 K": 9.0, "200 K": 15.3, "298 K": 18.9, "600 K": 23.0, "1000 K": 24.2}, "isochoric_specific_heat_at_298_K_J_per_g_K": 0.478, "mean_on_site_force_constant_N_per_m": {"As": 377, "O": 233}, "rms_displacement_along_one_axis_at_298_K_Å": null, "rms_displacement_along_one_axis_at_0_K_Å": null, "rms_displacement_by_axis_at_298_K_Å": null}, "measured": ["The measured standard entropy is 22.66 J/(K·mol of atoms), at 298 K, from a table of assessed values (assessed by Robie and Hemingway, U.S. Geological Survey Bulletin 2131, 1995).", "The measured highest Raman-active phonon that isn't an LO mode is 814 cm⁻¹, by Raman scattering, on a natural crystal (Origlieri et al., The Mineralogical Record, 2009).", "A measured entropy includes any share of the spins and of the conduction electrons, and what expansion adds, which a value at a fixed volume leaves out.", "A measured frequency includes anharmonicity, which a harmonic one leaves out, and a mode that the measurement doesn't see can lie higher.", "Measured on As2O3 (phase not stated): Debye temperature 140 K (calorimetric).", "Measured on As2O3 (phase not stated): Debye temperature 140 K (calorimetric, Debye fit near T = 0.3 theta).", "Measured: heat capacity 22.86 cal/(mol K) (monoclinic, stable, 298 K).", "Measured: heat capacity 22.86 cal/(mol K), or 19.13 J/(K·mol of atoms) (monoclinic, stable, 298 K).", "Measured: standard entropy 117 J/(mol K) (claudetite, 298.15 K).", "Measured: standard entropy 234 J/(mol K) for As4O6 (monoclinic, 298 K).", "Measured: standard entropy 23.4 J/(K·mol of atoms) (claudetite, 298.15 K)."], "structure": {"cell": {"a": 4.525, "b": 12.844, "c": 6.68, "beta": 127.92}, "sites": [["As", "4e", 0.1551, 0.1481, 0.1493], ["As", "4e", 0.2852, 0.099, 0.7413], ["O", "4e", -0.0006, 0.5997, 0.6564], ["O", "4e", 0.1408, 0.2176, 0.5678], ["O", "4e", 0.3129, 0.6399, 0.4491]], "relaxed_in": "r²SCAN+rVV10", "starting_structure": "a measured one from the Crystallography Open Database"}, "ground_state": {"method": "r²SCAN+rVV10", "program": "dft", "energy_above_hull_meV_per_atom": 0, "magnetic_order": "none"}, "notes_on_the_results": {"notes": ["No mode is imaginary at the wavevectors that were calculated. Between them the interpolation dips to 14i cm⁻¹ in a few modes, which is probably its own error. Calculated directly at q = (1/8, 0, 0), where it gave 11i, the lowest mode is 20 cm⁻¹.", "The zone's boundary is listed only where a wave doubles the cell. The softest mode there has 75% of its kinetic energy on As and 25% on O, and moves the atoms mostly along a.", "The displacements are unsettled and may be far off, and the sums at 50 to 200 K are less sure than the rest, since they rest on the longest waves, which the interpolation makes too soft."]}, "run_times": {"this_property": ["r²SCAN+rVV10 single point, 2 runs (20 atoms, 48 k-points): 16 to 18 s each on 4 vCPUs (AMD EPYC).", "r²SCAN+rVV10 single point, 152 runs: from 9 s (20 atoms, 48 k-points) to 1.8 min (160 atoms, 6 k-points) on 16 vCPUs (AMD EPYC), summing to 70 min.", "r²SCAN DFPT permittivity and Born charges with their ground state (20 atoms, 30 k-points, further k-points of its own for the field's response): 22 s on 16 vCPUs (AMD EPYC).", "phonopy, phonon spectrum and thermal properties from given force constants (20 atoms): 6 s on 4 vCPUs (AMD EPYC).", "phonopy, phonon density of states from given force constants (20 atoms): 3 s on 4 vCPUs (AMD EPYC).", "phonopy, phonon dispersion from given force constants (20 atoms): 2 s on 4 vCPUs (AMD EPYC).", "Together these used 19 vCPU-hours."]}}